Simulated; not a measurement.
{"formula": "Ti3O3N2", "space_group": "Cm", "property": "point defect", "of": {"defect": "Al on Ti's site", "site": ["Ti", "2a", 0, 0, 0]}, "method": {"name": "HSE06 supercell at one k-point, with the atoms held where r²SCAN left them after a search in PBEsol, and corrected for its size", "program": "VASP 6.6.1, with our DFT code for the band gap and the permittivities, and pydefect 0.10.1 for the correction", "known_error": "Only two deep acceptors' levels were checked, which were 0.06 and 0.13 eV deeper than measured; it binds localised holes less deeply than our study in r²SCAN, by up to 2 eV in the widest gaps."}, "notes": ["Only the nearest neighbours are listed, so longer bonds may be left out.", "In such a compound of Ti, HSE06's gap may be too wide as well as too narrow, and the levels' depths err with it.", "The remaining notes are on the crystal's structure and ground state.", "The gap in r²SCAN is typically 20 to 30% too narrow, by our tests."], "caution": "Some of these results are doubtful; see the notes after them.", "structure": {"cell": {"a": 9.812, "b": 3.777, "c": 9.899, "beta": 90.57}, "sites": [["Ti", "2a", 0, 0, 0], ["Ti", "2a", 0.0079, 0, 0.3932], ["Ti", "2a", 0.0652, 0, 0.6951], ["Ti", "2a", 0.675, 0, 0.1936], ["Ti", "2a", 0.7204, 0, 0.4966], ["Ti", "2a", 0.73, 0, 0.8882], ["O", "2a", 0.1121, 0, 0.1842], ["O", "2a", 0.5503, 0, 0.0184], ["O", "2a", 0.6155, 0, 0.6898], ["O", "2a", 0.8186, 0, 0.3256], ["O", "2a", 0.909, 0, 0.8215], ["O", "2a", 0.9099, 0, 0.559], ["N", "2a", 0.1694, 0, 0.8663], ["N", "2a", 0.1708, 0, 0.5209], ["N", "2a", 0.5591, 0, 0.3649], ["N", "2a", 0.8192, 0, 0.0599]], "relaxed_in": "r²SCAN", "starting_structure": "a calculated one from the Alexandria database"}, "values": {"host_band_gap_eV": 2.98, "stable_charges": [0, -1], "further_charges_may_be_stable": true, "transition_levels": [{"charges": "0/-1", "above_valence_band_eV": 0.65, "below_conduction_band_eV": 2.32}]}, "ground_state": {"method": "r²SCAN", "program": "our DFT code", "energy_above_hull_meV_per_atom": 36, "magnetic_order": "none"}, "notes_on_the_results": {"notes": ["Charges from +1 to −1 were calculated, in a supercell of 80 atoms whose images lie 9.8 Å apart. There, at one mean-value k-point, away from Γ, VASP relaxed twelve defect structures with PBEsol, and then, with r²SCAN, the best at each charge that the defect held. A relaxation stops, often at its first step in the second functional, once it is predicted to gain under 4 meV more in the first or 8 meV in the second, and that gain is counted. One that runs out of steps may have up to 50 meV left. The size correction (after Kumagai and Oba) uses a static permittivity of 26 to 57 by axis. Of three sites it is on the one that is lowest at a charge of −1, by 0.06 and 0.36 eV in PBEsol. Its other charges were started only there, and on another site its levels may differ. Of the six sites that Ti has, only three were calculated.", "VASP then ran HSE06 on two of the defect's structures and on the perfect cell, with the atoms held. Those are the states that were stable in r²SCAN or might become so, and the hybrid hasn't tested any other charge. The valence-band top is the perfect cell's highest level, moved by r²SCAN's step from its k-point to the true top, and the gap of 3.0 eV is HSE06's by our DFT code.", "As the Fermi level rises through the gap, the defect's charge goes from 0 to −1. (0/−1) lies 0.65 eV above the valence-band top and 2.32 eV below the conduction-band bottom. No positive state was found to be stable in the gap (but no starting structure put a second hole into the first one's distortion).", "Counting from the valence-band top, the study from r²SCAN's energies, in the same gap, has (0/−1) at 0.40 eV. That study's energy at a charge of 0 isn't plain r²SCAN's, whose self-interaction tends to spread a carrier. The trapped hole's energy is taken from its orbital, as calculated in the same structure without that carrier.", "At a charge of −1, it has 4 O at 1.91 to 2.03 Å and 2 N at 1.91 to 2.04 Å, where Ti had 2 N at 1.88 to 2.13 Å and 4 O at 1.96 to 2.12 Å. At a charge of 0, with one unpaired electron and 74% of the atoms' spin on one N, it has 4 O at 1.90 to 2.03 Å and 2 N at 1.93 to 2.01 Å, where Ti had 2 N at 1.88 to 2.13 Å and 4 O at 1.96 to 2.12 Å.", "At a charge of 0, HSE06 leaves a force of 0.8 eV/Å, net of any in the perfect cell, on an atom, so that state might gain up to some tenths of an eV by relaxing. With self-interaction taken out, the study in r²SCAN traps a hole 0.40 eV from the valence-band top, at a charge of 0. Methods can differ by half an eV or more on such a carrier, even on one structure.", "The remaining notes are on the crystal's structure and ground state.", "Another structure of this formula, one from the Materials Project in space group Cm too but with its atoms arranged differently, lies 26 meV per atom below the crystal."]}, "run_times": {"this_property": ["Our DFT code, r²SCAN single point (16 atoms, 48 k-points): 12 s on 4 vCPUs (AMD EPYC).", "Our DFT code, HSE06 single point with band energies (16 atoms, 60 k-points, bands at 4 k-points): 2.1 min on 16 vCPUs (AMD EPYC).", "Our DFT code, r²SCAN single point with band energies (16 atoms, 108 k-points, bands at 4 k-points): 21 s on 4 vCPUs (AMD EPYC).", "Our DFT code, r²SCAN DFPT Γ-point phonons, permittivity and Born charges with their ground state (16 atoms, 80 k-points, further k-points of its own for the field's response): 61 s on 16 vCPUs (AMD EPYC).", "pydefect, finite-size charge corrections, 19 runs: 2 to 3 s each on 4 vCPUs, summing to 44 s.", "Its runs, timed or not, include those on the perfect crystal, and the semilocal search for the defect's structures."]}}